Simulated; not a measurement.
{"material": "amorphous Mg₀.₈Nb₀.₂O₁.₁₁N₀.₁₂ on monolayer MoTe₂", "family": "amorphous insulators on monolayer channels", "design": {"channel": "MoTe2", "host": "Mg", "guest": "Nb", "share": 0.2, "nitrogen": 0.1}, "what": "one periodic stack of amorphous Mg₀.₈Nb₀.₂O₁.₁₁N₀.₁₂ and monolayer MoTe₂, with two interfaces", "formula": "Mg60Mo12Nb15H8N9O88Te24", "method": "A stack is periodic, with one perfect trigonal prismatic sheet of 12 formula units between the two faces of a film of the insulator. The film was melted and quenched alone by the learned potential PET-MAD, with every mass set to 25 u, and four hydrogens on each face, which extra anions balance (two H₂O in an oxide). Restraints kept it within 21 Å, the anions apart, and each hydrogen on an anion near its face. That potential, with D3's dispersion, laid the sheet on the film and set the stack's height. Then r²SCAN+rVV10 relaxed its atoms for up to about eight steps at Γ, and r²SCAN at one other k-point lined up the sheet and the film's middle by the potentials at their atoms. The insulator's edges are medians over 6 cells of the glass alone, which PET-MAD quenched and r²SCAN relaxed. They are from PBE0 with 1/ε∞ of exact exchange, in one snapshot of PET-MAD's zero-point and 300 K vibrations. The sheet is cut from the 2H crystal, as r²SCAN+rVV10 relaxes that. Its edges are the free sheet's in HSE06, each moved as spin–orbit coupling moves r²SCAN's. The code is our DFT code, but for the crystal, the spin–orbit shifts and the glass's ε∞, which are VASP's.", "check_against_measurements": {"summary": "This method failed its check, against 20 barriers for holes by photoemission on MoS₂ and WS₂ of one or more layers. A change of insulator was 1.31 eV off (root mean square), where 0.5 was allowed and predicting no change gives 1.28. The values were 1.0 eV off, and the worst, one each of TiO₂ and ZnO, 2.5 eV. Three changes of channel on silica were 0.95 eV off, against 0.57. Six conduction edges by internal photoemission were from 0.4 eV too low to 1.4 eV too high. These figures are from before hydrogen was tethered to the anions in the melt. The channel's gap, which the barrier for electrons subtracts, is unchecked, as are the density, the permittivity and the bonds.", "properties": {}}, "caveats": ["The barriers rest on the dipoles of the film's faces, which the potential and the assumed amount of hydrogen set, and the standard errors leave that out. The potential feels no long-range field, and nothing keeps a film unpolarised. So a stack's barriers are for the film's middle, between faces whose own can differ by 2 eV. An insulator that is grown on a sheet may meet it quite differently, and its screening of the sheet's gap isn't included.", "A stack has a gap if r²SCAN gives it over 0.3 eV at its one k-point. The others are averaged in, and the mean is unsound if they are the majority.", "By our own rule, a cell is partly crystallised if its cations' strongest Bragg peak is over half a perfect crystal's. Glassy ones have 0.15 to 0.4 of it, and some lie between.", "The hybrid's gaps of these glasses can miss those of real films by about 2 eV either way. Silica's is 9.9 eV against a measured 8.9 (Afanas'ev and Stesmans, 2000).", "The quick quench leaves defects in some films, such as molecules of water, or silicon with under four anions."], "this_stack": {"electron_barrier_ev": 2.009, "hole_barrier_ev": 2.028, "r2scan_gap_at_one_k_point_ev": 1.057}, "mean_of_all_stacks": {"electron_barrier_ev": 2.104, "hole_barrier_ev": 1.933, "percent_with_a_gap": 100.0}, "partly_crystallised": false, "strongest_bragg_peak_of_the_cations": 0.167, "closest_pair_across_without_hydrogen": {"atoms": "Te–O", "angstrom": 2.91}, "hydrogens_on_no_anion": 0, "oxygens_with_two_or_more_hydrogens": 0, "quench_ps": 15.6, "structure_from_learned_potential": {"lattice_angstrom": [[12.271, 0.0, 0.0], [-6.135, 10.627, 0.0], [0.0, 0.0, 25.652]], "sites_fractional": [["Mo", 0.1629, 0.6733, 0.0704], ["Te", 0.8313, 0.3419, 0.0021], ["Te", 0.8296, 0.3406, 0.1394], ["Mo", 0.3326, 0.0065, 0.0708], ["Te", 0.9968, 0.6731, 0.9995], ["Te", 0.9969, 0.6745, 0.1407], ["Mo", 0.1634, 0.1725, 0.0707], ["Te", 0.8293, 0.8385, 0.9996], ["Te", 0.8261, 0.8346, 0.1372], ["Mo", 0.3294, 0.5079, 0.0699], ["Te", 0.9976, 0.1732, 0.9999], ["Te", 0.9966, 0.1728, 0.1397], ["Mo", 0.4976, 0.8395, 0.0696], ["Te", 0.1625, 0.5068, 0.9999], ["Te", 0.164, 0.5067, 0.1405], ["Mo", 0.499, 0.3391, 0.0706], ["Te", 0.1669, 0.007, 0.0012], ["Te", 0.1636, 0.0061, 0.1403], ["Mo", 0.6595, 0.6691, 0.0685], ["Te", 0.3312, 0.341, 0.0024], ["Te", 0.3315, 0.3405, 0.14], ["Mo", 0.8295, 0.0063, 0.0693], ["Te", 0.4949, 0.6728, 0.9988], ["Te", 0.4961, 0.6719, 0.1395], ["Mo", 0.6634, 0.1714, 0.0702], ["Te", 0.33, 0.8391, 1.0], ["Te", 0.3318, 0.8391, 0.1404], ["Mo", 0.83, 0.5095, 0.0706], ["Te", 0.4982, 0.1723, 0.9998], ["Te", 0.4986, 0.1729, 0.1406], ["Mo", 0.9978, 0.8395, 0.0697], ["Te", 0.6629, 0.5041, 0.999], ["Te", 0.6618, 0.5064, 0.1405], ["Mo", 0.9983, 0.3405, 0.0704], ["Te", 0.6636, 0.0063, 0.9991], ["Te", 0.6639, 0.005, 0.1405], ["O", 0.5519, 0.4812, 0.3406], ["O", 0.8976, 0.9761, 0.251], ["Nb", 0.8701, 0.8804, 0.567], ["O", 0.8151, 0.5938, 0.5112], ["Mg", 0.0319, 0.474, 0.5261], ["O", 0.1371, 0.3413, 0.413], ["Mg", 0.5926, 0.1785, 0.6588], ["N", 0.0207, 0.5813, 0.4663], ["Nb", 0.7502, 0.6111, 0.3593], ["O", 0.5129, 0.8116, 0.6424], ["O", 0.6791, 0.0824, 0.6296], ["Nb", 0.9456, 0.5658, 0.404], ["Mg", 0.9366, 0.1093, 0.4977], ["O", 0.7615, 0.857, 0.6281], ["Mg", 0.3552, 0.5782, 0.8095], ["O", 0.545, 0.8888, 0.7651], ["O", 0.0504, 0.6112, 0.5742], ["O", 0.3027, 0.2015, 0.8887], ["O", 0.0874, 0.6358, 0.8752], ["Nb", 0.5238, 0.0414, 0.782], ["Mg", 0.8161, 0.9318, 0.3703], ["Mg", 0.3454, 0.4145, 0.7021], ["Mg", 0.5683, 0.8064, 0.8303], ["N", 0.0281, 0.9734, 0.8814], ["O", 0.2242, 0.9482, 0.3925], ["O", 0.5605, 0.3942, 0.5503], ["O", 0.5625, 0.6363, 0.8181], ["Nb", 0.4995, 0.9333, 0.5956], ["O", 0.1706, 0.2775, 0.7351], ["O", 0.5292, 0.1287, 0.8401], ["O", 0.7868, 0.4883, 0.8678], ["O", 0.3947, 0.4199, 0.4755], ["Mg", 0.3246, 0.1253, 0.4116], ["Mg", 0.7459, 0.0736, 0.4159], ["O", 0.6042, 0.1027, 0.4114], ["Mg", 0.5166, 0.8397, 0.2967], ["O", 0.687, 0.5369, 0.7554], ["Mg", 0.6587, 0.2883, 0.4143], ["O", 0.1695, 0.8287, 0.6312], ["Mg", 0.0872, 0.583, 0.7379], ["Mg", 0.6868, 0.559, 0.8354], ["Mg", 0.8601, 0.4091, 0.2996], ["O", 0.1381, 0.8601, 0.5026], ["O", 0.1954, 0.1605, 0.4385], ["Nb", 0.1844, 0.6754, 0.6251], ["Mg", 0.0338, 0.6961, 0.289], ["Mg", 0.9642, 0.3027, 0.4096], ["Nb", 0.2357, 0.7761, 0.8321], ["Mg", 0.8863, 0.8966, 0.8286], ["O", 0.895, 0.722, 0.408], ["O", 0.9093, 0.1392, 0.3779], ["Mg", 0.571, 0.7466, 0.4166], ["O", 0.6248, 0.6204, 0.4358], ["O", 0.4184, 0.593, 0.7342], ["O", 0.1799, 0.5249, 0.787], ["O", 0.323, 0.7772, 0.5713], ["Mg", 0.941, 0.6706, 0.6381], ["N", 0.6965, 0.9805, 0.3178], ["O", 0.376, 0.7366, 0.8396], ["O", 0.4926, 0.2829, 0.4159], ["O", 0.746, 0.3271, 0.6867], ["O", 0.916, 0.4103, 0.3739], ["Mg", 0.093, 0.9366, 0.6357], ["O", 0.2827, 0.1459, 0.7944], ["Mg", 0.8802, 0.1254, 0.3003], ["O", 0.8454, 0.0462, 0.6993], ["Mg", 0.5895, 0.7077, 0.6227], ["Mg", 0.1081, 0.3427, 0.6625], ["Mg", 0.9832, 0.7953, 0.7575], ["O", 0.9826, 0.2413, 0.8277], ["O", 0.4334, 0.3672, 0.7539], ["O", 0.3697, 0.0775, 0.4897], ["O", 0.189, 0.5213, 0.6328], ["Mg", 0.5945, 0.0724, 0.3348], ["O", 0.961, 0.9592, 0.5042], ["O", 0.5156, 0.3326, 0.2487], ["O", 0.2112, 0.0627, 0.576], ["Mg", 0.1469, 0.1788, 0.5909], ["Mg", 0.4317, 0.7587, 0.711], ["Nb", 0.7355, 0.444, 0.5461], ["Mg", 0.286, 0.9658, 0.3205], ["Mg", 0.083, 0.1559, 0.3806], ["Nb", 0.597, 0.6202, 0.7416], ["N", 0.8444, 0.5872, 0.3116], ["Mg", 0.184, 0.8096, 0.4399], ["O", 0.4977, 0.7274, 0.4859], ["Nb", 0.2166, 0.3552, 0.4765], ["O", 0.4159, 0.9159, 0.3208], ["Mg", 0.4702, 0.9983, 0.4646], ["Mg", 0.2918, 0.4868, 0.5845], ["Mg", 0.4849, 0.2572, 0.4955], ["Mg", 0.6516, 0.8832, 0.5074], ["O", 0.0155, 0.5424, 0.2613], ["O", 0.0131, 0.5738, 0.6703], ["Mg", 0.3998, 0.2016, 0.7257], ["O", 0.2826, 0.3982, 0.8292], ["O", 0.5079, 0.128, 0.7272], ["Mg", 0.2755, 0.9051, 0.6986], ["O", 0.2503, 0.9003, 0.8738], ["Mg", 0.5298, 0.6281, 0.3131], ["O", 0.3414, 0.8148, 0.4463], ["Mg", 0.8031, 0.1257, 0.8443], ["Mg", 0.665, 0.4377, 0.6847], ["Mg", 0.0491, 0.8601, 0.3692], ["O", 0.263, 0.7308, 0.6953], ["O", 0.3455, 0.9137, 0.7759], ["Mg", 0.3474, 0.1432, 0.6265], ["Mg", 0.6489, 0.303, 0.8688], ["O", 0.8739, 0.2678, 0.2701], ["O", 0.7499, 0.9429, 0.8322], ["O", 0.9495, 0.2488, 0.6235], ["O", 0.3665, 0.153, 0.3268], ["Mg", 0.5277, 0.5937, 0.5076], ["Mg", 0.7271, 0.9727, 0.7552], ["O", 0.8454, 0.3674, 0.5605], ["O", 0.5696, 0.5526, 0.6707], ["Nb", 0.5161, 0.3049, 0.3152], ["N", 0.4258, 0.026, 0.6195], ["Mg", 0.0527, 0.0035, 0.2863], ["Nb", 0.8325, 0.0793, 0.6292], ["O", 0.8123, 0.0237, 0.5545], ["O", 0.7749, 0.5082, 0.6175], ["O", 0.9884, 0.9735, 0.3576], ["Nb", 0.3757, 0.3156, 0.8244], ["O", 0.7257, 0.9096, 0.4363], ["Mg", 0.789, 0.7193, 0.4684], ["O", 0.5553, 0.7325, 0.2542], ["Mg", 0.1391, 0.0974, 0.7424], ["Mg", 0.2757, 0.9441, 0.5543], ["Nb", 0.9462, 0.5959, 0.8337], ["Mg", 0.3314, 0.6941, 0.5007], ["O", 0.0027, 0.3501, 0.7244], ["O", 0.4548, 0.7065, 0.3571], ["O", 0.86, 0.2059, 0.4706], ["N", 0.0952, 0.7294, 0.7841], ["O", 0.4729, 0.5702, 0.579], ["N", 0.2726, 0.3361, 0.6305], ["Mg", 0.5107, 0.4468, 0.4181], ["Nb", 0.0993, 0.3479, 0.7814], ["O", 0.6487, 0.2693, 0.3264], ["O", 0.4987, 0.2885, 0.6569], ["O", 0.7668, 0.2401, 0.8834], ["O", 0.9807, 0.9556, 0.7627], ["O", 0.1118, 0.8804, 0.291], ["Mg", 0.3523, 0.7806, 0.3746], ["Mg", 0.2115, 0.0321, 0.86], ["O", 0.9895, 0.0284, 0.6204], ["O", 0.719, 0.7617, 0.5315], ["Mg", 0.1535, 0.031, 0.4956], ["Mg", 0.7251, 0.8529, 0.2714], ["Mg", 0.0045, 0.7024, 0.5247], ["O", 0.5367, 0.3841, 0.8529], ["O", 0.6652, 0.2973, 0.4953], ["O", 0.24, 0.0573, 0.6913], ["N", 0.5741, 0.9948, 0.5289], ["O", 0.1074, 0.2243, 0.5238], ["O", 0.0925, 0.1815, 0.3004], ["Mg", 0.8866, 0.4112, 0.6368], ["Mg", 0.8268, 0.3054, 0.7474], ["Mg", 0.8701, 0.8954, 0.6941], ["O", 0.7051, 0.7899, 0.7338], ["O", 0.0907, 0.7011, 0.3675], ["Mg", 0.7346, 0.1907, 0.5221], ["O", 0.9573, 0.8013, 0.6842], ["O", 0.9486, 0.7875, 0.5807], ["O", 0.7181, 0.1303, 0.7771], ["O", 0.7484, 0.4799, 0.4073], ["N", 0.2102, 0.4902, 0.5117], ["O", 0.7188, 0.7472, 0.336], ["O", 0.8732, 0.7131, 0.8225], ["Mg", 0.4723, 0.4211, 0.6109], ["O", 0.9205, 0.4726, 0.7851], ["H", 0.0718, 0.5189, 0.2458], ["H", 0.1427, 0.2565, 0.2806], ["H", 0.8653, 0.2663, 0.2328], ["H", 0.9075, 0.993, 0.2141], ["H", 0.0337, 0.0495, 0.8998], ["H", 0.8444, 0.307, 0.8972], ["H", 0.3199, 0.2388, 0.923], ["H", 0.0072, 0.9095, 0.9105]]}, "structure_after_r2scan": {"lattice_angstrom": [[12.271, 0.0, 0.0], [-6.135, 10.627, 0.0], [0.0, 0.0, 25.652]], "sites_fractional": [["Mo", 0.1581, 0.683, 0.0714], ["Te", 0.8405, 0.3672, 0.0082], ["Te", 0.8413, 0.3662, 0.1354], ["Mo", 0.3433, 0.0468, 0.073], ["Te", 0.0061, 0.6991, 0.9986], ["Te", 0.0075, 0.6982, 0.1452], ["Mo", 0.1611, 0.1845, 0.0718], ["Te", 0.8389, 0.8622, 0.0078], ["Te", 0.8361, 0.8604, 0.135], ["Mo", 0.339, 0.5458, 0.0695], ["Te", 0.0084, 0.198, 0.9984], ["Te", 0.0089, 0.2003, 0.1434], ["Mo", 0.5229, 0.8629, 0.0714], ["Te", 0.1717, 0.532, 0.9969], ["Te", 0.1746, 0.5313, 0.1434], ["Mo", 0.5243, 0.3642, 0.0726], ["Te", 0.1759, 0.0299, 0.001], ["Te", 0.1749, 0.0328, 0.1455], ["Mo", 0.6552, 0.6793, 0.0712], ["Te", 0.3432, 0.3648, 0.0081], ["Te", 0.3422, 0.3668, 0.1359], ["Mo", 0.8408, 0.0453, 0.0714], ["Te", 0.507, 0.6979, 0.9971], ["Te", 0.5028, 0.6935, 0.1439], ["Mo", 0.6599, 0.1822, 0.0719], ["Te", 0.3414, 0.8646, 0.0077], ["Te", 0.3415, 0.8632, 0.1361], ["Mo", 0.8399, 0.5483, 0.0722], ["Te", 0.5096, 0.1978, 0.9991], ["Te", 0.5101, 0.1986, 0.1463], ["Mo", 0.0213, 0.864, 0.0726], ["Te", 0.6734, 0.5302, 0.9984], ["Te", 0.6722, 0.5309, 0.1461], ["Mo", 0.0221, 0.3658, 0.0707], ["Te", 0.6749, 0.0308, 0.9984], ["Te", 0.6743, 0.0292, 0.1449], ["O", 0.5582, 0.4846, 0.3394], ["O", 0.8984, 0.006, 0.2567], ["Nb", 0.8703, 0.8768, 0.5657], ["O", 0.811, 0.588, 0.5105], ["Mg", 0.0309, 0.4676, 0.5243], ["O", 0.1365, 0.3396, 0.4115], ["Mg", 0.5905, 0.1734, 0.6591], ["N", 0.0175, 0.5749, 0.4648], ["Nb", 0.7499, 0.6095, 0.3568], ["O", 0.5089, 0.8038, 0.6411], ["O", 0.6728, 0.0714, 0.6306], ["Nb", 0.9468, 0.5626, 0.4021], ["Mg", 0.9282, 0.0974, 0.4933], ["O", 0.7592, 0.8549, 0.627], ["Mg", 0.3548, 0.5743, 0.8095], ["O", 0.5442, 0.8851, 0.7641], ["O", 0.0454, 0.6007, 0.5734], ["O", 0.3021, 0.2, 0.8901], ["O", 0.0866, 0.6305, 0.8754], ["Nb", 0.5199, 0.0348, 0.7828], ["Mg", 0.8201, 0.9341, 0.3711], ["Mg", 0.3445, 0.4086, 0.7009], ["Mg", 0.5681, 0.8023, 0.8292], ["N", 0.0286, 0.9691, 0.882], ["O", 0.2078, 0.9413, 0.3931], ["O", 0.5568, 0.3858, 0.5507], ["O", 0.5595, 0.6302, 0.8178], ["Nb", 0.4955, 0.9281, 0.5964], ["O", 0.1699, 0.2746, 0.7347], ["O", 0.526, 0.1206, 0.8415], ["O", 0.7852, 0.4822, 0.8684], ["O", 0.395, 0.4116, 0.4749], ["Mg", 0.3245, 0.1181, 0.4087], ["Mg", 0.7334, 0.068, 0.4072], ["O", 0.5931, 0.1016, 0.411], ["Mg", 0.5044, 0.8259, 0.3011], ["O", 0.6856, 0.5324, 0.7547], ["Mg", 0.6616, 0.2909, 0.4125], ["O", 0.1612, 0.8198, 0.6308], ["Mg", 0.0799, 0.5709, 0.7386], ["Mg", 0.6859, 0.5535, 0.8349], ["Mg", 0.8494, 0.4043, 0.298], ["O", 0.1388, 0.851, 0.504], ["O", 0.1991, 0.1624, 0.4375], ["Nb", 0.1784, 0.6639, 0.626], ["Mg", 0.032, 0.689, 0.2882], ["Mg", 0.9617, 0.2972, 0.4068], ["Nb", 0.2323, 0.7688, 0.8319], ["Mg", 0.8856, 0.8941, 0.829], ["O", 0.8987, 0.7186, 0.4072], ["O", 0.9104, 0.1402, 0.3704], ["Mg", 0.569, 0.7466, 0.4159], ["O", 0.6251, 0.6213, 0.4347], ["O", 0.4153, 0.587, 0.7337], ["O", 0.1783, 0.5222, 0.7888], ["O", 0.3163, 0.7713, 0.5717], ["Mg", 0.9379, 0.6662, 0.6377], ["N", 0.6749, 0.977, 0.323], ["O", 0.3756, 0.7333, 0.8391], ["O", 0.4912, 0.2877, 0.4069], ["O", 0.7455, 0.3212, 0.6858], ["O", 0.91, 0.4042, 0.3725], ["Mg", 0.0888, 0.9319, 0.6374], ["O", 0.2812, 0.1416, 0.7956], ["Mg", 0.8417, 0.1222, 0.2997], ["O", 0.8432, 0.0414, 0.6986], ["Mg", 0.5883, 0.7028, 0.6215], ["Mg", 0.1051, 0.333, 0.6627], ["Mg", 0.9806, 0.7903, 0.7578], ["O", 0.9809, 0.2369, 0.8272], ["O", 0.4311, 0.3612, 0.754], ["O", 0.3661, 0.0818, 0.4826], ["O", 0.1857, 0.5126, 0.6324], ["Mg", 0.5476, 0.0532, 0.3372], ["O", 0.9593, 0.9507, 0.5022], ["O", 0.466, 0.3132, 0.2575], ["O", 0.2079, 0.0539, 0.5757], ["Mg", 0.1425, 0.1713, 0.5883], ["Mg", 0.4299, 0.7533, 0.7106], ["Nb", 0.7309, 0.4375, 0.5453], ["Mg", 0.2693, 0.9397, 0.322], ["Mg", 0.0921, 0.1584, 0.3768], ["Nb", 0.5944, 0.6147, 0.7414], ["N", 0.8441, 0.5874, 0.3093], ["Mg", 0.1803, 0.8055, 0.4393], ["O", 0.4968, 0.7262, 0.4858], ["Nb", 0.2141, 0.3471, 0.4751], ["O", 0.386, 0.8771, 0.3221], ["Mg", 0.4604, 0.9924, 0.4645], ["Mg", 0.2899, 0.479, 0.5838], ["Mg", 0.4785, 0.2616, 0.4907], ["Mg", 0.65, 0.8831, 0.507], ["O", 0.0118, 0.535, 0.2604], ["O", 0.0112, 0.5691, 0.67], ["Mg", 0.3975, 0.1952, 0.7258], ["O", 0.2801, 0.3936, 0.829], ["O", 0.5091, 0.1254, 0.7283], ["Mg", 0.2802, 0.9042, 0.6949], ["O", 0.2488, 0.8942, 0.8734], ["Mg", 0.5294, 0.6216, 0.3112], ["O", 0.3354, 0.8054, 0.4442], ["Mg", 0.8019, 0.1238, 0.8453], ["Mg", 0.6645, 0.432, 0.6844], ["Mg", 0.0386, 0.8575, 0.3678], ["O", 0.2621, 0.7264, 0.6939], ["O", 0.3424, 0.9082, 0.7748], ["Mg", 0.3451, 0.1395, 0.6254], ["Mg", 0.6472, 0.2962, 0.8691], ["O", 0.8652, 0.2683, 0.2635], ["O", 0.7489, 0.9401, 0.8327], ["O", 0.9454, 0.2412, 0.6237], ["O", 0.4043, 0.1153, 0.3307], ["Mg", 0.5268, 0.5923, 0.5068], ["Mg", 0.7274, 0.9718, 0.7556], ["O", 0.8371, 0.3573, 0.5585], ["O", 0.5661, 0.5474, 0.6705], ["Nb", 0.5117, 0.2931, 0.3194], ["N", 0.4172, 0.0141, 0.6234], ["Mg", 0.0537, 0.0049, 0.2852], ["Nb", 0.8274, 0.0713, 0.6281], ["O", 0.8098, 0.0193, 0.5528], ["O", 0.7736, 0.5026, 0.6169], ["O", 0.9877, 0.9762, 0.3558], ["Nb", 0.3746, 0.3115, 0.8247], ["O", 0.7258, 0.9126, 0.4358], ["Mg", 0.7895, 0.7153, 0.4676], ["O", 0.5575, 0.735, 0.255], ["Mg", 0.1373, 0.0936, 0.7433], ["Mg", 0.2566, 0.9176, 0.5629], ["Nb", 0.9441, 0.5901, 0.8343], ["Mg", 0.3295, 0.6906, 0.5006], ["O", 0.0062, 0.3527, 0.7247], ["O", 0.4454, 0.6872, 0.3578], ["O", 0.8517, 0.1959, 0.4655], ["N", 0.0912, 0.7212, 0.784], ["O", 0.4714, 0.5647, 0.578], ["N", 0.2705, 0.3277, 0.6289], ["Mg", 0.5064, 0.451, 0.4146], ["Nb", 0.1003, 0.3453, 0.7824], ["O", 0.6604, 0.2844, 0.3216], ["O", 0.4973, 0.2828, 0.6571], ["O", 0.7612, 0.2307, 0.8883], ["O", 0.9783, 0.951, 0.7629], ["O", 0.0999, 0.8707, 0.2904], ["Mg", 0.3195, 0.7396, 0.3739], ["Mg", 0.2135, 0.0294, 0.8613], ["O", 0.987, 0.0223, 0.6191], ["O", 0.7175, 0.7584, 0.5306], ["Mg", 0.1626, 0.0256, 0.4933], ["Mg", 0.7236, 0.8617, 0.2738], ["Mg", 1.0, 0.6932, 0.5241], ["O", 0.5358, 0.3785, 0.8528], ["O", 0.6601, 0.2965, 0.4916], ["O", 0.2371, 0.0529, 0.6913], ["N", 0.5661, 0.9902, 0.5294], ["O", 0.0996, 0.2152, 0.5209], ["O", 0.1773, 0.1771, 0.3068], ["Mg", 0.8831, 0.406, 0.6349], ["Mg", 0.8263, 0.2999, 0.7466], ["Mg", 0.8654, 0.8894, 0.694], ["O", 0.7017, 0.7849, 0.7336], ["O", 0.1003, 0.6907, 0.3654], ["Mg", 0.7282, 0.1861, 0.5168], ["O", 0.9517, 0.7947, 0.6845], ["O", 0.9452, 0.7808, 0.5797], ["O", 0.7169, 0.1275, 0.7782], ["O", 0.7501, 0.4809, 0.4054], ["N", 0.2104, 0.4835, 0.5108], ["O", 0.7243, 0.7518, 0.3354], ["O", 0.8711, 0.7074, 0.8234], ["Mg", 0.4713, 0.4162, 0.6105], ["O", 0.9152, 0.4657, 0.7856], ["H", 0.0728, 0.5122, 0.2499], ["H", 0.2343, 0.2445, 0.2844], ["H", 0.9152, 0.2992, 0.2326], ["H", 0.9071, 0.0305, 0.2204], ["H", 0.0333, 0.0436, 0.9015], ["H", 0.8364, 0.2975, 0.9039], ["H", 0.3254, 0.2414, 0.9236], ["H", 0.0047, 0.902, 0.91]]}, "definitions": "The barrier for holes is the channel's valence edge less the insulator's, and that for electrons is the insulator's conduction edge less the channel's. By our own rule, the glass's valence edge passes over one filled level for every 20 anions, which in oxides usually puts it 0.2 to 0.7 eV under the highest, and with nitrogen can put it further. Its conduction edge passes over up to as many empty levels that are spread over fewer than ten atoms.", "run_times": ["r²SCAN and HSE06 on the channel in our DFT code, 2 runs (3 to 12 atoms): 17 to 235 s each on 16 vCPUs (AMD EPYC, Intel Xeon).", "melt, quench and vibrations of the glass with PET-MAD, 6 runs (123 atoms): 2,647 to 3,826 s each on 4 vCPUs (AMD EPYC).", "r²SCAN relaxation of the glass in our DFT code, 6 runs (123 atoms): 185 to 620 s each on 16 vCPUs (AMD EPYC).", "levels of the glass in our DFT code, once with HSE06 and twice with dielectric-dependent PBE0, 6 runs (123 atoms): 442 to 707 s each on 16 vCPUs (AMD EPYC, Intel Xeon).", "melt and quench of the film with PET-MAD, 16 runs (180 atoms): 2,513 to 4,135 s each on 4 vCPUs (AMD EPYC).", "relaxation of the sheet on the film with PET-MAD and D3, 16 runs (216 atoms): 531 to 1,102 s each on 4 vCPUs (AMD EPYC).", "r²SCAN+rVV10 relaxation of the stack in our DFT code, 16 runs (216 atoms): 117 to 343 s each on 16 vCPUs (AMD EPYC, Intel Xeon)."]}